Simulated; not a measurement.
{"formula": "ThGeN", "space_group": "P2_1/m", "property": "band gap", "method": {"name": "HSE06, without phonons or spin–orbit coupling, but for the values that name the coupling", "program": "dft", "known_error": "In our tests HSE06 closed several narrow gaps, of up to 0.3 eV, and an optical one of 0.75 eV. A zero can also be false where the real crystal has a lower symmetry."}, "notes": ["The calculation keeps the crystal's symmetry, so it could miss a gap that needs orbitals or charges to order, or atoms to pair."], "structure": {"cell": {"a": 4.163, "b": 4.07, "c": 7.51, "beta": 105.42}, "sites": [["Th", "2e", 0.1742, 0.25, 0.3433], ["Ge", "2e", 0.4259, 0.25, 0.9085], ["N", "2e", 0.747, 0.25, 0.4966]], "relaxed_in": "r²SCAN", "starting_structure": "a calculated one from the Alexandria database"}, "values": {"band_gap_eV": 0.0, "band_gap_with_spin_orbit_eV": 0.0}, "ground_state": {"method": "r²SCAN", "program": "dft", "energy_above_hull_meV_per_atom": 0, "band_gap_eV": 0.0, "band_gap_with_spin_orbit_eV": 0.0, "magnetic_order": "none"}, "notes_on_the_results": {"notes": ["When HSE06 is made self-consistent with spin–orbit coupling, there is still no gap."]}, "run_times": {"this_property": ["HSE06 single point with band energies (6 atoms, 150 k-points, bands at 8 k-points): 73 s on 16 vCPUs (AMD EPYC).", "r²SCAN+SOC single point with band energies (6 atoms, 216 k-points, with a search for the band edges over many further k-points): 14 s on 16 vCPUs (Intel Xeon).", "HSE06+SOC single point with band energies (6 atoms, 150 k-points, bands at 3 k-points): 69 s on 16 vCPUs (AMD EPYC).", "Together these used 42 vCPU-minutes."]}}